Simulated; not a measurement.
{"molecule": "Nb(NtBu)H2", "what": "The cross section and rate for the ionisation of (tert-butylimido)dihydridoniobium by electrons, with its polarisability, in the gas", "formula": "C4H11NNb", "ligands": {"NtBu": "tert-butylimido"}, "about": "Each species is calculated as one molecule in vacuum, in its lowest form found. Molecules are chosen to fill series, and some have never been made.", "series": ["The ions of M(NtBu)H2, in the gas", "The ions of Nb(NtBu)X2, in the gas", "The ions of Nb(NtBu)Hₙ, in the gas"], "method": {"structure": "The lowest form found of the neutral, a doublet, from starts that the learned potential OrbMol-v2 proposed. It was relaxed in ωB97X-D3(BJ), in PySCF.", "cross_section": "The binary-encounter-Bethe (BEB) model of Kim and Rudd (Phys. Rev. A 50, 3954), a formula with no fitted constant, on the binding and kinetic energies of Hartree–Fock orbitals from PySCF 2.15.1. Those are in def2-TZVP. The level with the largest share (94%) of the orbital that ωB97X-D3(BJ)'s ion lacks is moved to ωB97M-V's vertical ionisation energy, as is any that lies above that, and the others keep Hartree–Fock's energies, which are often too deep. The rates depend strongly on those levels, so they're rougher than the peak. It's the total over all the ions that a collision gives, but leaves out excitation followed by autoionisation. Orbitals of like energies are listed together. Atoms beyond Ne have that basis uncontracted, and SBKJC core potentials, after Huo and Kim (Chem. Phys. Lett. 319, 576). Ionisation from those cores is left out.", "on_G₀W₀'s_levels": "The same sum, on ωB97X-D3(BJ)'s orbitals in that basis, with their binding energies from PySCF's G₀W₀ (density-fitted, by analytic continuation), and with no level moved. Each estimates a band of the photoelectron spectrum, without spin–orbit coupling, though beyond about 20 eV a real band often breaks up into satellites. Levels that DFT puts deeper than 40 eV only keep DFT's energies, and are marked so. A level's make-up is Löwdin's, in the free atoms' orbitals. Each spin has levels of its own, which only roughly stand for the ion's multiplets.", "dipole_and_polarisability": "ωB97M-V without its VV10 term, in PySCF, with all electrons in x2c-TZVPPall and diffuse functions. The polarisability is the electronic part alone, from the dipole in small static fields."}, "checks_against_measurements": ["On 1 measured peak cross section of a transition metal's compound, BEB on Hartree–Fock's levels is off by 0.30 Å² (2.0%), but that is too few to judge. BEB on G₀W₀'s levels is off by 9.7%.", "The rates, and the cross sections away from the peak, aren't checked.", "On 23 measured first photoelectron bands of transition metals' compounds (mostly closed shells), G₀W₀ is off by a mean of 0.25 eV (2.6%) and at most 0.7 eV, which passes the limit of 5% that was set beforehand. Their deeper levels aren't checked.", "On 16 measured polarisabilities (of hydrides, halides, three metallocenes and OsO4), ωB97M-V is off by a mean of 0.31 Å³ (3.6%), which passes the limit of 6% that was set beforehand, as do its trends. It had no case like this one, so this counts as unchecked."], "vertical_ionisation_energy_eV": {"ωB97M-V": 7.16, "PBE0-D3(BJ)": 7.13, "r²SCAN-D4": 7.12, "B2GP-PLYP-D3(BJ)": 6.94, "CCSD(T)": 7.05}, "Hartree–Fock_orbitals_[binding_eV,kinetic_eV,electrons]": [[9.1, 36.8, 1, "moved to the ionisation energy"], [9.9, 36.1, 2], [10.7, 26.9, 1], [11.0, 40.9, 1], [11.1, 25.7, 1], [11.2, 35.6, 1], [11.5, 18.3, 1], [11.7, 21.5, 1], [13.0, 33.2, 2], [13.3, 33.4, 2], [13.5, 41.2, 2], [13.9, 28.5, 2], [14.8, 27.0, 4], [16.4, 27.1, 4], [16.7, 32.9, 2], [19.7, 42.1, 2], [25.3, 34.8, 4], [25.8, 47.9, 1], [26.8, 47.9, 1], [31.0, 40.6, 1], [31.6, 44.5, 1], [44.5, 46.0, 2], [46.5, 45.0, 2], [47.5, 44.5, 2], [74.6, 31.0, 1], [76.2, 30.6, 1], [305.5, 435.9, 8], [422.9, 602.0, 2]], "BEB_cross_section_Å²": {"8 eV": 0.111, "10 eV": 0.399, "12 eV": 1.15, "15 eV": 3.21, "20 eV": 7.45, "30 eV": 13.2, "50 eV": 17.7, "70 eV": 18.6, "100 eV": 18.0, "200 eV": 14.2, "500 eV": 8.27, "1000 eV": 5.0}, "its_peak": {"eV": 72, "Å²": 18.6}, "BEB_rate_coefficient_for_Maxwellian_electrons_m³_per_s": {"kT = 2 eV": {"value": 7.3e-16, "with_the_methods'_highest_and_lowest_ionisation_energies": [7.3e-16, 7.9e-16]}, "kT = 3 eV": {"value": 4.8e-15, "with_the_methods'_highest_and_lowest_ionisation_energies": [4.8e-15, 5e-15]}, "kT = 5 eV": {"value": 2.8e-14, "with_the_methods'_highest_and_lowest_ionisation_energies": [2.8e-14, 2.8e-14]}, "kT = 10 eV": {"value": 1.4e-13, "with_the_methods'_highest_and_lowest_ionisation_energies": [1.4e-13, 1.4e-13]}}, "on_G₀W₀'s_levels": {"G₀W₀_levels_[binding_eV,kinetic_eV,electrons,make-up]": [[7.3, 37.0, 1, "77% Nb 4d"], [9.6, 35.6, 2, "41% N 2p, 26% H 1s"], [9.7, 41.6, 2, "48% N 2p, 24% Nb 4d"], [10.2, 29.2, 2, "42% H 1s, 39% Nb 4d"], [10.7, 18.9, 2, "56% H 1s"], [12.3, 33.8, 4, "61% C 2p, 27% H 1s"], [12.4, 42.4, 2, "40% C 2p, 26% N 2p"], [13.1, 29.2, 2, "57% C 2p, 41% H 1s"], [13.9, 27.5, 4, "58% C 2p, 34% H 1s"], [15.2, 27.7, 4, "65% C 2p, 24% H 1s"], [15.4, 34.4, 2, "47% C 2p, 20% H 1s"], [17.6, 42.7, 2, "31% C 2p, 22% H 1s"], [22.3, 35.6, 4, "48% C 2s, 32% H 1s"], [22.7, 48.5, 2, "32% N 2s, 24% C 2s"], [26.6, 42.7, 2, "48% C 2s, 21% N 2s"], [40.5, 45.6, 2, "98% Nb 4p", "DFT's"], [41.6, 44.9, 4, "96% Nb 4p", "DFT's"], [66.4, 31.0, 2, "96% Nb 4s", "DFT's"], [279.6, 435.5, 8, "99% C 1s", "DFT's"], [391.7, 601.3, 2, "100% N 1s", "DFT's"]], "BEB_cross_section_Å²": {"8 eV": 0.0893, "10 eV": 0.44, "12 eV": 1.63, "15 eV": 4.31, "20 eV": 9.19, "30 eV": 15.5, "50 eV": 20.2, "70 eV": 21.0, "100 eV": 20.1, "200 eV": 15.7, "500 eV": 9.1, "1000 eV": 5.49}, "its_peak": {"eV": 69, "Å²": 21.0}, "BEB_rate_coefficient_for_Maxwellian_electrons_m³_per_s": {"kT = 2 eV": 9.1e-16, "kT = 3 eV": 6.1e-15, "kT = 5 eV": 3.5e-14, "kT = 10 eV": 1.6e-13}, "agreement": "Its first level, at 7.29 eV, is 2% above ωB97M-V's vertical ionisation energy. Its peak is 13% above that on Hartree–Fock's levels, and its rate at kT = 3 eV is 27% above theirs."}, "in_ωB97M-V": {"dipole_moment_D": 2.29, "mean_polarisability_Å³": 17.2}, "atoms_in_ωB97X-D3(BJ)_Å": "Nb 0.000 0.000 0.000; C -3.826 -0.225 0.462; C -2.804 -1.368 0.529; C -3.090 -2.410 -0.561; C -2.818 -2.021 1.917; N -1.487 -0.811 0.297; H -3.600 0.534 1.226; H -3.793 0.259 -0.526; H -4.845 -0.607 0.634; H -3.053 -1.941 -1.557; H -2.342 -3.217 -0.528; H -4.088 -2.854 -0.418; H -2.067 -2.825 1.972; H -2.586 -1.276 2.693; H -3.808 -2.454 2.130; H -0.245 0.677 -1.644; H 0.101 1.152 1.373", "run_times": ["ωB97X-D3(BJ) relaxations of a neutral species, with its vibrations, and its single points in four functionals and with spin–orbit coupling, and its ions at that structure, its Hartree–Fock orbitals and its dipole in small fields, in PySCF (17 atoms): 1,083 s on 8 vCPUs (AMD EPYC).", "ωB97X-D3(BJ) single points of a neutral and its cation, with the neutral's Hartree–Fock orbitals and G0W0 levels, in PySCF (17 atoms): 238 s on 8 vCPUs (AMD EPYC)."]}